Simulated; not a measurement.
{"material": "amorphous SiO₂/largely crystalline HfO₂ with an oxide layer of 75% Ho and 25% Ti", "family": "dipole layers between amorphous silica and largely crystalline hafnia", "design": {"dopant": "Ti", "codopant": "Ho", "share": 75}, "added_cations_1e14_per_cm2": {"Ho": 5.44, "Ti": 1.81}, "method": "Learned potentials made this structure. NEP89 quenched the two films, and PET-MAD relaxed them, and then, with every mass set to 25 u, melted the middle of the stack at 5000 K, held it at 3200 K for 4.5 ps, cooled it to 1400 K in 9 ps and then to 100 K, and relaxed it. r²SCAN in our DFT code at 500 eV (PAW, Γ point, dipole correction) then relaxed it for up to 12 steps, towards 0.12 eV/Å. Atoms tagged 0 stayed where the potentials put them, and those tagged 2 moved as one body. The undoped stacks' and crystalline oxides' values were calculated beforehand in our DFT code, with the same PAW files. A threshold shift is the vacuum step of a blank, which is the same stack with a layer of HfO₂, less this stack's. The learned potential is poor for open 4f shells, so it melted Y in place of Ho, and only the DFT relaxation tells the two apart. There Ho is trivalent, with its 4f electrons held in the core, so their levels are left out of the gap.", "check_against_measurements": "This method missed its check: for six elements, differences between mean shifts were 0.32 V off, where 0.25 was allowed and predicting no change gives 0.44. That supports a large change's direction, and not its size. The other quantities are unchecked. No measured shift was compared for Ho. Measured with Ti alone, in other stacks: about +0.25 V for 1 nm of its oxide (Maeng et al., Applied Physics Letters 96, 082905, 2010).", "limits": "There is no silicon channel, gate metal or fixed charge, and the layer was put at the interface by hand. The potentials have no explicit long-range electrostatics. PET-MAD's energies favour large dipoles more than r²SCAN's do, so it probably exaggerates differences between layers. The slab's free faces can set its gap. The melt's height is fixed by an assumed volume for each oxide, which the added thickness mostly repeats.", "note": "This is one small glass. Its step scatters from glass to glass by 0.6 to 1.2 V, depending on the layer, so only the mean of many is a prediction. A state's shares are as our DFT code divides it among the atoms, and another division would give other shares.", "caution": "Some of these results are doubtful; see the notes after them.", "zero_of_the_shifts": "The blank only adds HfO₂ to HfO₂, which should shift nothing, yet its vacuum step lies 0.26 ± 0.05 V from that of the stack with no layer, for an unknown cause. So the zero of these shifts is unsure by about that much, and those from the blank were mostly more negative than the measured ones. This layer's mean shift is negative from the blank and positive from the stack with no layer, so the calculation doesn't show which way it moves a threshold.", "threshold_shift_of_all_cells_V": {"mean": -0.199, "standard_error": 0.074, "cells": 127, "mean_from_the_stack_with_no_layer": 0.061}, "r2SCAN": {"vacuum_step_hafnia_less_silica_eV": -0.689, "slab_gap_eV": 3.916, "highest_filled_state_shares": {"O": 0.95, "Si": 0.0, "Hf": 0.04, "Ti": 0.0, "Ho": 0.0}, "lowest_empty_state_shares": {"O": 0.26, "Si": 0.0, "Hf": 0.04, "Ti": 0.68, "Ho": 0.02}, "threshold_shift_V": -0.938, "largest_force_left_eV_per_angstrom": 0.098, "dopants": {"Ho": {"effective_coordination_number": 5.63, "oxygen_bond_angstrom": 2.273, "share_of_its_oxygens_on_Si": 0.27, "share_of_its_oxygens_on_Hf": 0.58}, "Ti": {"effective_coordination_number": 4.05, "oxygen_bond_angstrom": 1.836, "share_of_its_oxygens_on_Si": 0.22, "share_of_its_oxygens_on_Hf": 0.44}}, "Si_O_Si_bridges": 45, "oxygens_on_one_Si": 6, "O_O_bonds": 0}, "structure_from_the_learned_potentials": {"cell_angstrom": [10.5, 10.5, 29.0], "elements": "O O O Si O Si Si Si O O O O O O Si O Si Si O O O O O O Si O Si O O Si Si Si O Si O O O Si Si O O O O O O O O Si O O O Si O Si O O O O O O Si O Si O Si O Si O Si O Si O O O O O O O Hf O O O O O O Hf Hf Hf O Hf O Hf O O Hf O O O O O O O O O O Hf O O Hf O O O O Hf O Hf Hf O O O O Hf O Hf O O Hf O O O Hf Hf O O Hf Hf Hf Hf O Hf Hf O O Hf Ti Ho O O O Ho O O O O O Ho Ho Ho O O O Ti O Ho O", "tags": "101000111111111001111000110001010101111100111011101011100000001001110000112112112122122211111222121211211222112211112222212112211111212222212221111111111111111111111", "positions_angstrom": [[6.472, 7.372, 11.51], [4.009, 0.845, 5.703], [1.599, 1.496, 11.835], [4.506, 9.771, 5.818], [3.148, 3.468, 6.17], [2.521, 4.906, 6.766], [3.811, 4.997, 9.705], [9.233, 2.961, 9.169], [7.728, 7.807, 14.142], [0.283, 5.938, 10.094], [7.94, 3.708, 13.17], [0.049, 9.315, 13.126], [2.957, 6.108, 10.486], [8.02, 9.415, 12.16], [4.623, 2.852, 11.539], [4.399, 2.02, 8.063], [7.486, 9.611, 6.009], [4.748, 1.054, 9.421], [4.014, 1.538, 12.484], [3.382, 0.483, 10.192], [9.036, 0.689, 13.901], [7.993, 0.663, 5.868], [10.472, 0.589, 6.252], [8.596, 8.468, 5.595], [6.913, 8.377, 12.817], [7.877, 6.274, 9.592], [9.773, 7.464, 6.151], [3.448, 8.718, 5.106], [9.188, 4.302, 8.28], [2.889, 0.55, 11.742], [3.411, 1.947, 6.765], [9.263, 6.511, 10.408], [0.634, 7.739, 5.261], [0.202, 1.984, 11.288], [2.069, 1.305, 7.423], [2.63, 9.715, 12.647], [1.413, 7.356, 12.098], [9.31, 10.265, 12.603], [1.567, 6.862, 10.582], [8.334, 3.342, 10.481], [2.666, 6.396, 6.058], [0.243, 10.16, 8.648], [9.538, 8.138, 10.221], [3.537, 3.605, 10.544], [10.213, 3.205, 12.301], [9.349, 5.873, 6.078], [5.716, 10.228, 9.426], [1.497, 8.549, 13.202], [1.555, 8.134, 9.574], [8.902, 1.745, 8.146], [5.528, 2.046, 10.452], [9.834, 4.478, 6.791], [5.39, 5.307, 9.995], [8.805, 4.035, 11.891], [0.197, 2.601, 9.798], [1.863, 9.152, 6.947], [10.144, 7.732, 7.727], [6.03, 9.548, 5.236], [9.42, 3.087, 5.986], [0.948, 4.583, 6.94], [9.185, 1.55, 6.546], [3.348, 5.159, 8.124], [6.346, 6.623, 10.055], [7.209, 9.273, 7.572], [2.166, 7.961, 5.832], [5.277, 3.821, 12.598], [0.092, 8.588, 9.034], [8.981, 5.657, 11.794], [1.078, 0.036, 7.308], [4.611, 9.432, 7.415], [5.838, 8.989, 8.37], [5.655, 7.423, 8.758], [8.194, 4.4, 20.105], [3.821, 0.834, 16.265], [1.548, 4.37, 23.841], [9.124, 1.191, 16.465], [8.166, 0.853, 19.905], [3.987, 0.861, 23.891], [9.618, 0.876, 18.485], [6.216, 5.492, 14.903], [1.583, 2.623, 21.885], [8.34, 9.615, 18.017], [1.547, 0.87, 23.838], [6.8, 7.864, 23.842], [0.419, 0.883, 20.214], [5.424, 4.364, 22.368], [0.176, 4.366, 22.366], [8.093, 6.113, 23.466], [7.856, 3.578, 15.604], [6.901, 2.625, 19.799], [2.856, 4.417, 19.746], [9.572, 4.363, 18.673], [5.674, 7.871, 20.267], [3.99, 4.363, 23.892], [5.424, 0.862, 22.369], [9.237, 0.866, 23.894], [5.492, 2.543, 15.13], [1.585, 9.614, 21.884], [0.324, 9.657, 18.287], [9.24, 4.365, 23.891], [0.293, 2.67, 18.321], [0.402, 7.844, 20.145], [9.556, 2.618, 22.076], [0.392, 4.409, 20.244], [9.554, 7.762, 16.363], [8.091, 9.613, 23.467], [9.561, 9.618, 22.078], [4.308, 2.613, 22.078], [7.028, 9.617, 19.707], [5.672, 4.319, 20.106], [6.834, 6.115, 21.882], [9.559, 6.115, 22.072], [2.911, 0.877, 19.911], [1.778, 6.158, 19.737], [5.589, 9.573, 18.282], [7.093, 2.026, 16.528], [8.09, 2.615, 23.469], [4.309, 9.612, 22.076], [6.836, 9.609, 21.885], [6.799, 4.367, 23.838], [1.549, 7.864, 23.835], [4.246, 0.715, 18.366], [1.585, 6.112, 21.879], [9.61, 7.902, 18.388], [6.706, 0.214, 15.731], [4.31, 6.112, 22.075], [0.173, 0.868, 22.368], [8.328, 5.919, 17.992], [5.632, 0.886, 20.176], [3.0, 2.486, 18.005], [1.74, 9.614, 19.765], [1.771, 2.632, 19.738], [9.241, 7.863, 23.888], [8.234, 2.751, 18.22], [0.176, 7.864, 22.363], [5.428, 7.862, 22.369], [2.84, 6.112, 23.464], [2.839, 2.614, 23.467], [3.989, 7.862, 23.892], [6.986, 6.087, 19.704], [2.841, 9.611, 23.466], [6.833, 2.613, 21.886], [6.796, 0.863, 23.838], [4.339, 7.909, 18.693], [6.307, 3.944, 14.178], [8.3, 6.036, 15.59], [10.264, 4.944, 15.431], [2.947, 7.841, 20.154], [2.977, 6.482, 17.955], [9.835, 2.764, 14.777], [1.794, 7.861, 14.613], [5.613, 6.312, 18.22], [3.088, 9.493, 18.22], [0.4, 6.051, 18.18], [1.394, 2.204, 15.293], [8.591, 9.638, 15.58], [4.984, 0.357, 14.448], [4.274, 4.542, 18.088], [5.704, 2.37, 18.026], [3.064, 4.376, 16.124], [5.631, 9.209, 13.29], [2.884, 2.522, 16.101], [8.146, 7.823, 19.816], [1.484, 6.151, 16.049], [9.704, 0.716, 11.342]]}, "structure_after_r2SCAN": {"cell_angstrom": [10.5, 10.5, 29.0], "elements": "O O O Si O Si Si Si O O O O O O Si O Si Si O O O O O O Si O Si O O Si Si Si O Si O O O Si Si O O O O O O O O Si O O O Si O Si O O O O O O Si O Si O Si O Si O Si O Si O O O O O O O Hf O O O O O O Hf Hf Hf O Hf O Hf O O Hf O O O O O O O O O O Hf O O Hf O O O O Hf O Hf Hf O O O O Hf O Hf O O Hf O O O Hf Hf O O Hf Hf Hf Hf O Hf Hf O O Hf Ti Ho O O O Ho O O O O O Ho Ho Ho O O O Ti O Ho O", "tags": "101000111111111001111000110001010101111100111011101011100000001001110000112112112122122211111222121211211222112211112222212112211111212222212221111111111111111111111", "positions_angstrom": [[6.304, 7.36, 11.459], [4.009, 0.845, 5.703], [1.458, 1.479, 11.756], [4.506, 9.771, 5.818], [3.148, 3.468, 6.17], [2.521, 4.906, 6.766], [3.78, 4.998, 9.686], [9.178, 2.973, 9.163], [7.368, 7.968, 14.033], [0.265, 5.942, 10.09], [7.737, 3.775, 13.087], [-0.116, 9.356, 12.894], [2.948, 6.105, 10.498], [7.848, 9.41, 11.954], [4.487, 2.857, 11.433], [4.399, 2.02, 8.063], [7.486, 9.611, 6.009], [4.714, 1.029, 9.4], [3.839, 1.598, 12.384], [3.318, 0.46, 10.129], [8.752, 0.66, 13.766], [7.993, 0.663, 5.868], [10.472, 0.589, 6.252], [8.596, 8.468, 5.595], [6.66, 8.5, 12.649], [7.85, 6.285, 9.595], [9.773, 7.464, 6.151], [3.448, 8.718, 5.106], [9.188, 4.302, 8.28], [2.755, 0.561, 11.65], [3.411, 1.947, 6.765], [9.247, 6.523, 10.396], [0.634, 7.739, 5.261], [0.056, 2.008, 11.281], [2.069, 1.305, 7.423], [2.494, 9.775, 12.633], [1.373, 7.379, 12.079], [9.104, 10.277, 12.46], [1.554, 6.86, 10.578], [8.23, 3.371, 10.435], [2.666, 6.396, 6.058], [0.243, 10.16, 8.648], [9.529, 8.143, 10.205], [3.422, 3.572, 10.407], [10.037, 3.198, 12.314], [9.349, 5.873, 6.078], [5.697, 10.22, 9.427], [1.313, 8.618, 13.132], [1.554, 8.124, 9.557], [8.902, 1.745, 8.146], [5.461, 2.028, 10.442], [9.834, 4.478, 6.791], [5.368, 5.268, 9.936], [8.679, 4.064, 11.847], [0.134, 2.672, 9.815], [1.863, 9.152, 6.947], [10.144, 7.732, 7.727], [6.03, 9.548, 5.236], [9.42, 3.087, 5.986], [0.948, 4.583, 6.94], [9.185, 1.55, 6.546], [3.348, 5.159, 8.124], [6.303, 6.595, 10.026], [7.209, 9.273, 7.572], [2.166, 7.961, 5.832], [5.095, 3.929, 12.399], [0.089, 8.589, 9.03], [8.938, 5.673, 11.775], [1.078, 0.036, 7.308], [4.611, 9.432, 7.415], [5.838, 8.989, 8.37], [5.655, 7.423, 8.758], [7.472, 4.556, 19.823], [3.317, 1.028, 16.022], [0.787, 4.513, 23.58], [8.528, 1.331, 16.266], [7.431, 0.972, 19.68], [3.226, 1.004, 23.63], [8.931, 1.005, 18.3], [5.834, 5.634, 14.629], [0.822, 2.767, 21.623], [7.694, 9.733, 17.806], [0.786, 1.013, 23.576], [6.038, 8.008, 23.581], [-0.303, 1.04, 19.97], [4.663, 4.507, 22.107], [-0.585, 4.51, 22.105], [7.331, 6.256, 23.205], [7.371, 3.729, 15.521], [6.2, 2.772, 19.556], [2.142, 4.545, 19.511], [8.891, 4.498, 18.409], [4.941, 8.013, 20.002], [3.228, 4.506, 23.631], [4.663, 1.006, 22.108], [8.476, 1.009, 23.632], [5.154, 2.584, 14.811], [0.824, 9.758, 21.622], [-0.34, 9.806, 18.051], [8.479, 4.508, 23.63], [-0.373, 2.815, 18.056], [-0.312, 7.975, 19.897], [8.794, 2.761, 21.815], [-0.337, 4.544, 19.99], [9.057, 7.898, 16.174], [7.33, 9.756, 23.206], [8.8, 9.761, 21.817], [3.546, 2.756, 21.817], [6.326, 9.733, 19.461], [4.94, 4.455, 19.85], [6.073, 6.259, 21.621], [8.798, 6.259, 21.811], [2.195, 1.013, 19.683], [1.079, 6.286, 19.503], [4.918, 9.703, 18.018], [6.504, 2.131, 16.332], [7.328, 2.758, 23.207], [3.548, 9.755, 21.814], [6.074, 9.753, 21.624], [6.038, 4.51, 23.577], [0.788, 8.007, 23.574], [3.583, 0.86, 18.163], [0.824, 6.255, 21.618], [8.942, 8.024, 18.189], [6.194, 0.279, 15.584], [3.548, 6.256, 21.814], [-0.588, 1.012, 22.107], [7.677, 6.101, 17.74], [4.894, 1.037, 19.908], [2.342, 2.607, 17.792], [1.059, 9.757, 19.513], [1.063, 2.766, 19.495], [8.48, 8.006, 23.627], [7.59, 2.843, 18.041], [-0.585, 8.007, 22.102], [4.666, 8.005, 22.107], [2.079, 6.255, 23.203], [2.078, 2.758, 23.206], [3.228, 8.005, 23.631], [6.282, 6.232, 19.45], [2.079, 9.755, 23.205], [6.072, 2.756, 21.624], [6.035, 1.007, 23.577], [3.644, 8.044, 18.419], [6.025, 4.054, 14.008], [7.859, 6.181, 15.41], [9.752, 5.03, 15.289], [2.236, 7.985, 19.875], [2.31, 6.571, 17.726], [9.308, 2.84, 14.699], [1.504, 7.992, 14.585], [4.923, 6.434, 17.967], [2.417, 9.659, 17.966], [-0.254, 6.162, 17.943], [0.828, 2.223, 15.091], [8.09, 9.764, 15.425], [4.554, 0.409, 14.286], [3.595, 4.658, 17.911], [5.054, 2.534, 17.768], [2.492, 4.472, 15.9], [5.397, 9.412, 13.008], [2.285, 2.626, 15.896], [7.429, 7.951, 19.59], [0.957, 6.254, 15.877], [9.52, 0.779, 11.245]]}, "notes_on_the_results": {"known_limit": "Where our DFT code holds a lanthanide's 4f shell in the core, it uses pslibrary's PAW files with an added f projector. That projector was set by agreement with VASP, so a repeat in VASP isn't wholly independent. "}, "run_times": ["melt and quench of 2 cells with the learned potential PET-MAD, 64 runs (165 atoms): 2,099 to 6,058 s each on 4 vCPUs (AMD EPYC, Intel Xeon).", "r²SCAN relaxation in our DFT code, 128 runs (165 atoms): 140 to 911 s each on 16 vCPUs (AMD EPYC, Intel Xeon).", "HSE06 single point in our DFT code, 4 runs (165 atoms): 481 to 736 s each on 16 vCPUs (AMD EPYC)."]}